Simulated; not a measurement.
{"formula": "Rb2Se2", "space_group": "P-62m", "property": "Raman spectrum", "method": {"name": "harmonic modes at Γ, from force constants by displacements in r²SCAN+rVV10, and Born charges and Raman tensors by perturbation theory in r²SCAN, with Placzek's formula for a powder's areas at 532 nm and 300 K, off resonance", "program": "The DFT code, with our own scripts for the modes, their symmetries and their areas", "known_error": "In our tests on 40 insulators, half of 110 measured Raman lines were met within 1.4%, and nine in ten within 7%; the line of largest area was the one that is measured strongest in 8 of 10 crystals (whose spectra we took from memory), and no efficiency was set against a measured one."}, "notes": ["Strongest means of largest area. Widths aren't calculated, and a narrow line may stand taller.", "Only a few kinds of bond are examined in naming a mode's motion, so it may also stretch others.", "Polar modes are given at their transverse frequencies, with only the Raman area that is scattered within about 15 cm⁻¹ of those. Their longitudinal and oblique waves scatter at other frequencies, and are left out of the lines, the total and the shares.", "Stability away from Γ wasn't calculated.", "The remaining notes are on the crystal's structure and ground state.", "A real form can lie above another if it is made at high pressure or temperature. DFT can also misrank two forms, as r²SCAN puts rutile above anatase, and hcp Co above bcc.", "The gap in r²SCAN+rVV10 is typically 20 to 30% too narrow, by our tests."], "caution": "Some of these results are doubtful; see the notes after them.", "values": {"lines_allowed_by_symmetry": 15, "strongest_line_cm-1": 257, "strongest_line_percent_of_area": 69, "strongest_line_efficiency_1e-9_per_cm_per_sr": 820, "total_efficiency_1e-9_per_cm_per_sr": 1200, "lines": [{"frequency_cm-1": 40, "symmetry": "E″", "area_percent_of_strongest": null, "kinetic_energy_and_motion": "Rb 55%, Se 45%"}, {"frequency_cm-1": 51, "symmetry": "E″", "area_percent_of_strongest": "<1", "kinetic_energy_and_motion": "Rb 68%, Se 32%"}, {"frequency_cm-1": 62, "symmetry": "E′", "area_percent_of_strongest": "<1", "kinetic_energy_and_motion": "Se 54%, Rb 46%"}, {"frequency_cm-1": 66, "symmetry": "E′", "area_percent_of_strongest": "<1", "kinetic_energy_and_motion": "Rb 65%, Se 35%"}, {"frequency_cm-1": 72, "symmetry": "E″", "area_percent_of_strongest": "<1", "kinetic_energy_and_motion": "Se 93%; turns Se₂ groups"}, {"frequency_cm-1": 73, "symmetry": "A1′", "area_percent_of_strongest": "<1", "kinetic_energy_and_motion": "Rb 100%"}, {"frequency_cm-1": 79, "symmetry": "E′", "area_percent_of_strongest": 3, "kinetic_energy_and_motion": "Rb 93%"}, {"frequency_cm-1": 85, "symmetry": "E″", "area_percent_of_strongest": 1, "kinetic_energy_and_motion": "Se 71%, Rb 29%; turns Se₂ groups"}, {"frequency_cm-1": 93, "symmetry": "E″", "area_percent_of_strongest": "<1", "kinetic_energy_and_motion": "Se 60%, Rb 40%; turns Se₂ groups"}, {"frequency_cm-1": 98, "symmetry": "E′", "area_percent_of_strongest": "<1", "kinetic_energy_and_motion": "Se 61%, Rb 39%; shifts Se₂ groups"}, {"frequency_cm-1": 99, "symmetry": "A1′", "area_percent_of_strongest": "<1", "kinetic_energy_and_motion": "Rb 100%"}, {"frequency_cm-1": 109, "symmetry": "E′", "area_percent_of_strongest": "<1", "kinetic_energy_and_motion": "Rb 51%, Se 49%"}, {"frequency_cm-1": 112, "symmetry": "E′", "area_percent_of_strongest": "<1", "kinetic_energy_and_motion": "Rb 54%, Se 46%"}, {"frequency_cm-1": 257, "symmetry": "A1′", "area_percent_of_strongest": 100, "kinetic_energy_and_motion": "Se 100%; stretches Se–Se"}, {"frequency_cm-1": 268, "symmetry": "A1′", "area_percent_of_strongest": 39, "kinetic_energy_and_motion": "Se 100%; stretches Se–Se"}], "optical_modes_by_where_symmetry_allows_them": {"Raman": "4A1′ + 5E″", "infrared": "3A2″", "Raman and infrared": "6E′", "neither Raman nor infrared": "A1″ + 3A2′"}, "mean_electronic_permittivity": 3.29}, "structure": {"cell": {"a": 9.272, "c": 6.145}, "sites": [["Rb", "3f", 0.3134, 0, 0], ["Rb", "3g", 0.6479, 0, 0.5], ["Se", "2e", 0, 0, 0.3045], ["Se", "4h", "1/3", "2/3", 0.1969]], "relaxed_in": "r²SCAN+rVV10", "starting_structure": "a calculated one from the Materials Project"}, "ground_state": {"method": "r²SCAN+rVV10", "program": "dft", "energy_above_hull_meV_per_atom": 14, "magnetic_order": "none"}, "notes_on_the_results": {"notes": ["Its lines under 50 cm⁻¹ aren't counted among the strongest, in the shares or in the efficiencies. They lie close to the laser's own line, and their areas go nearly as the inverse square of an unsure frequency. As calculated, and in percent of the strongest line above 50 cm⁻¹, the area is 5 at 40 cm⁻¹.", "In the vibration at 257 cm⁻¹, with the largest move of an atom taken as 0.1 Å, the first-order changes of length include 0.00 to +0.20 Å for Se–Se (2.40 to 2.42 Å long) and −0.05 to +0.04 Å for Rb–Se (3.41 to 3.54 Å long, and changing most at 3.54).", "For the three strongest lines above 50 cm⁻¹, the sites with at least 15% of the kinetic energy are: Se2 (100%) in the A1′ line at 257 cm⁻¹; Se1 (100%) in the A1′ line at 268 cm⁻¹; Rb2 (63%) and Rb1 (30%) in the E′ line at 79 cm⁻¹. An element's sites are numbered in the structure's order.", "With a least direct gap of only 1.50 eV in r²SCAN+rVV10, the Raman strengths are rough, and in our test a gap of 1.2 eV gave ZnO the wrong strongest line. They grow fast as a gap narrows, so any error in the gap shows in them, and a laser of 2.33 eV that is near the real gap, or above it, gives other strengths, by resonance.", "The remaining notes are on the crystal's structure and ground state.", "The crystal lies 14 meV per atom above another structure of this formula, one built by analogy with a form of RbTe, in space group Pbam."]}, "run_times": {"this_property": ["r²SCAN+rVV10 finite-difference Γ-point phonons with their ground state (12 atoms, 80 k-points): 70 s on 16 vCPUs (AMD EPYC).", "r²SCAN DFPT permittivity and Born charges with their ground state (12 atoms, 80 k-points, further k-points of its own for the field's response): 41 s on 16 vCPUs (AMD EPYC).", "r²SCAN DFPT Raman tensors and χ⁽²⁾ with their ground state (12 atoms, 36 k-points, 175-point k-mesh for the density and further k-points of its own for the field's response): 3.3 min on 16 vCPUs (Intel Xeon).", "Together these used 82 vCPU-minutes."]}}